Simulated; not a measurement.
{"formula": "MgHgS2", "space_group": "P3m1", "property": "point defect", "of": {"defect": "Li on Mg's site"}, "method": {"name": "r²SCAN supercell at one k-point, searched from several starting structures in PBEsol, corrected for its size, and set against HSE06's band edges", "program": "VASP 6.6.1, with our DFT code for the band edges and the permittivity, and pydefect 0.10.1 for the correction", "known_error": "Twenty-four acceptors' levels were 0.26 eV from measured ones on average, and mostly too deep; formation energies were 0.5 eV off for Schottky and Frenkel pairs, nearly all in halides, and a like calculation of neutral oxygen vacancies was 0.8 eV off."}, "notes": ["Charges from +3 to −1 were calculated, in a supercell of 48 atoms whose images lie 10.6 Å apart. There, at one mean-value k-point, away from Γ, VASP relaxed 18 defect structures with PBEsol, and then, with r²SCAN, the best at each charge that the defect held. A relaxation stops, often at its first step in the second functional, once it is predicted to gain under 4 meV more in the first or 8 meV in the second, and that gain is counted. One that runs out of steps may have up to 50 meV left. The size correction (after Kumagai and Oba) uses a static permittivity of 10.0 to 12.1 by axis.", "This Li has no valence electron left to give once the defect's charge is −1, so at +3 the further holes are on the host's atoms. Only the nearest neighbours are listed, so longer bonds may be left out."], "caution": "Some of these results are doubtful; see the notes after them.", "values": {"host_band_gap_eV": 1.73, "stable_charges": [3, -1], "transition_levels": [{"charges": "+3/-1", "above_valence_band_eV": 0.31, "below_conduction_band_eV": 1.42}], "formation_energy_with_fermi_level_at_valence_band_top_eV": {"+3": -0.13, "+1": 0.62, "-1": 1.11}, "formation_energy_with_fermi_level_in_mid_gap_eV": 0.25, "growth_for_these_energies": {"favours_the_defect": "most", "chemical_potentials_from_elements_at_0_K_eV": {"Li": -2.27, "Mg": -3.35}, "in_equilibrium_with": ["the phases into which the crystal would decompose, in its place", "elemental S", "solid MgS from the Materials Project", "solid Li₂S from the Materials Project"]}}, "structure": {"cell": {"a": 4.108, "c": 6.66}, "sites": [["Mg", "1a", 0, 0, 0], ["Hg", "1b", "1/3", "2/3", 0.4892], ["S", "1a", 0, 0, 0.6309], ["S", "1b", "1/3", "2/3", 0.105]], "relaxed_in": "r²SCAN", "starting_structure": "a calculated one from the Open Quantum Materials Database"}, "ground_state": {"method": "r²SCAN", "program": "our DFT code", "energy_above_hull_meV_per_atom": 40, "magnetic_order": "none"}, "notes_on_the_results": {"notes": ["Aligned by the mean electrostatic potential, HSE06's valence-band top lies 0.37 eV below r²SCAN's, and its conduction-band bottom 0.20 eV above r²SCAN's, whose gap is 1.16 eV with the supercell's settings. These values leave out spin–orbit coupling, which narrows the ground state's gap by 0.03 eV. Unless it is said below, a deep level stays put while those edges move, so its depth changes by that edge's shift.", "The level (+3/−1) takes more than one electron at once (negative U), and there the charge +2 lies 0.71 eV higher, +1 lies 0.13 eV higher and 0 lies 0.22 eV higher by a hydrogen-like estimate.", "At a charge of −1, it has 4 S at 2.45 Å, where Mg had 4 S at 2.47 Å. At a charge of +3, it has 3 S at 2.36 to 2.51 Å, where Mg had 4 S at 2.47 Å (of which 1 S is now 3.24 Å away), and lies 0.8 Å off the site, and one S atom has moved 2.1 Å off its site, and two S have formed a bond of 2.09 Å.", "At a charge of +1 it or the atoms near it can rearrange, but the best such structure that was found misses being stable by 0.13 eV where it comes nearest: it has 4 S at 2.36 to 2.52 Å, where Mg had 4 S at 2.47 Å, and lies 0.7 Å off the site, and one S atom has moved 1.4 Å off its site, and two S have formed a bond of 2.10 Å.", "These energies put the crystal 40 meV per atom above its competing phases of other formulas, so it is taken as level with them, which narrows the chemical potentials' range or fixes them.", "These numbers aren't settled, and are only for information. With the Fermi level at the valence-band top, the formation energy came out at 0.89 eV at a charge of +2.", "With the Fermi level less than 0.04 eV above the valence-band top, or less than 0.62 eV below the conduction-band bottom, its energy is below zero, so it would form until it had pushed the Fermi level back.", "The remaining notes are on the crystal's structure and ground state.", "Another structure of this formula, one from Alexandria in space group Pna2_1, lies 5 meV per atom below the crystal.", "Without spin–orbit coupling, a narrow gap in r²SCAN of a compound of Sb, Te, Hg or Tl can be too wide as well as too narrow."]}, "run_times": {"this_property": ["Our DFT code, r²SCAN single point (4 atoms, 144 k-points): 5 s on 4 vCPUs (Intel Xeon).", "Our DFT code, HSE06 single point (4 atoms, 196 k-points): 22 s on 16 vCPUs (Intel Xeon).", "Our DFT code, r²SCAN single point with band energies (4 atoms, 240 k-points, bands at 4 k-points): 5 s on 4 vCPUs (Intel Xeon).", "Our DFT code, r²SCAN DFPT Γ-point phonons, permittivity and Born charges with their ground state (4 atoms, 288 k-points, 1,125-point k-mesh for the density and further k-points of its own for the field's response): 25 s on 16 vCPUs (AMD EPYC).", "pydefect, finite-size charge corrections, 19 runs: 2 to 3 s each on 4 vCPUs, summing to 40 s.", "Its runs, timed or not, include those on the perfect crystal, and any on an element, but not those behind its hull of competing phases."]}}